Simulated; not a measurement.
{"formula": "HoSbBr6", "space_group": "C2", "property": "effective masses", "method": {"name": "r²SCAN+rVV10 without spin–orbit coupling or phonons, as the bare bands' conductivity masses, averaged over each edge's carriers at 300 K", "program": "Our DFT code and BoltzTraP2 26.3.1", "known_error": "We have no test with 4f electrons in the core, and in our tests against HSE06 with spin–orbit coupling, r²SCAN's mean masses were 8% off for the electrons of 12 semiconductors and 13% off for the holes of nine, which were mostly too light."}, "notes": ["The layers lie in the ab plane.", "A carrier's mass is the harmonic mean over directions.", "The distance to the next band is the least at one k-point, among the states within 0.1 eV of the edge.", "Spin–orbit coupling on its heavy atoms can change the masses markedly.", "Real 4f levels, which are left out, can lie within the gap, and then take the place of a band edge.", "Coordinates of k are in the reciprocal axes of the conventional cell.", "The remaining notes are on the crystal's structure and ground state.", "Ho is calculated as trivalent, with its 4f electrons held in the core, so their moment and levels are left out. Its PAW file is pslibrary's, regenerated with an added f projector that was set by agreement with VASP.", "The gap in r²SCAN+rVV10 is usually too narrow, but the 4f levels that are left out, above all Pr's and Tb's, can really lie inside a wide gap, and make the real one narrower still.", "With spin–orbit coupling a gap in r²SCAN+rVV10 is usually too narrow, so it needn't be nearer the real one than the gap without.", "The ground state's values with spin–orbit coupling are our DFT code's without it, plus the changes that VASP finds in r²SCAN, since our DFT code can't add it with our PAW files that hold 4f electrons in the core."], "caution": "The crystal's structure or ground state is in some doubt; see the notes after the results.", "values": {"electron_mass_mₑ": 1.6, "electron_masses_by_direction_mₑ": {"at 3° from [101]": 0.74, "along b": 3.6, "along [10−1]": 4.6}, "electron_mass_within_layers_mₑ": 2.4, "electron_density_of_states_mass_mₑ": 3.6, "effective_density_of_conduction_states_at_300_K_per_cm3": 1.7e+20, "conduction_bottom_at": "zone-boundary point k = (0.5, 0.5, −0.5)", "distance_to_the_next_conduction_band_eV": 0.05, "hole_mass_mₑ": 2.0, "hole_masses_by_direction_mₑ": {"at 14° from the normal to the bc plane": 1.2, "at 14° from c": 2.5, "along b": 3.3}, "hole_mass_within_layers_mₑ": 2.0, "hole_density_of_states_mass_mₑ": 3.9, "effective_density_of_valence_states_at_300_K_per_cm3": 1.9e+20, "valence_top_at": "near k = (0.23, 0.03, 0.28)", "distance_to_the_next_valence_band_eV": 0.76}, "structure": {"cell": {"a": 7.023, "b": 12.151, "c": 6.744, "beta": 110.14}, "sites": [["Ho", "2a", 0, 0, 0], ["Sb", "2a", 0, 0.3328, 0], ["Br", "4c", 0.2437, 0.9955, 0.7512], ["Br", "4c", 0.236, 0.1644, 0.2546], ["Br", "4c", 0.2483, 0.3393, 0.7507]], "relaxed_in": "r²SCAN+rVV10", "starting_structure": "a calculated one from the Open Quantum Materials Database"}, "ground_state": {"method": "r²SCAN+rVV10", "program": "our DFT code", "energy_above_hull_meV_per_atom": 9, "magnetic_order_without_4f_moments": "none"}, "notes_on_the_results": {"notes": ["The remaining notes are on the crystal's structure and ground state.", "The ground state's band edges weren't searched for again with spin–orbit coupling, so its gap with that may be too wide."]}, "run_times": {"this_property": ["Our DFT code, r²SCAN+rVV10 single point with band energies, 5 runs (8 atoms, 36 k-points): from 18 s (bands at 68 k-points) to 29 s (bands at 320 k-points) on 16 vCPUs (Intel Xeon), summing to 2.0 min.", "Our DFT code, r²SCAN+rVV10 single point with band energies (8 atoms, 36 k-points, bands at 1 k-point): 15 s on 4 vCPUs (Intel Xeon).", "BoltzTraP2, band interpolation and Boltzmann transport (8 atoms, 4 bands, 577 irreducible k-points): 6 s on 4 vCPUs (AMD EPYC).", "Together these used 34 vCPU-minutes."]}}